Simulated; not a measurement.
{"material": "amorphous Si₆₁Y₃₉ oxide", "nominal_atomic_percent": {"O": 64.35, "Si": 21.75, "Y": 13.9}, "how_its_cells_were_made": "The learned potential PET-MAD-S 1.6 cooled 6 melts of about 101 atoms (starting temperature 3900 to 4200 K) at 86 to 92 K/ps, with its pressure corrected to DFT's, to 45% of their starting temperature, and then to 300 K in a few ps. VASP, in r²SCAN+rVV10 without spin, then relaxed each glass's atoms and volume at 0 K. Springs kept the hot anions from pairing. So fast a quench leaves more disorder than a real glass has, and the composition may really crystallise or unmix.", "cells": 6, "density": {"method": "The volume that VASP's r²SCAN+rVV10 gave after the learned potential's quench.", "known_error": "It was 4% from the measured density (root mean square) in 45 oxide glasses and dense films.", "g_per_cm3": 3.54}, "thermal_conductivity": {"method": "Calculated by the harmonic theory of Allen and Feldman, in r²SCAN+rVV10 without spin, by our plane-wave PAW DFT code. That relaxed each cell's atoms again at its volume, to 0.003 eV/Å, and found its force constants by perturbation theory, at 500 eV and Γ. They were interpolated to 4×4×4 wavevectors, with the long-ranged forces of the Born charges. A mode's diffusivity sums its couplings to the others by the heat flux, and we gave that sum's delta function a Gaussian's standard deviation of 1.3 meV, which is four spacings of the lower half of the modes. The modes have Bose–Einstein statistics, and the structure is frozen at every temperature. Anharmonicity, the long free paths of sound waves, any electrons' heat and a film's interfaces are left out.", "known_error": "It usually reads low, and it failed its check on films. For about 55 bulk oxide glasses at room temperature, it gave a median 0.8 of the measured value, and 0.65 to 1.1 for eight in ten. About a quarter of those were measured as diffusivities, which we multiplied by our own heat capacities. For 19 oxide and nitride films the median was 0.8 too, but that range was 0.5 to 1.6, and it predicted the changes between one laboratory's films no better than assuming none. In–Zn and In–Ga–Zn oxides read 0.45 to 0.75, and no oxide of Hf or Zr could be checked. Other temperatures are nearly unchecked, and the cold values can be much lower still, as Si₃N₄'s was at 100 K.", "numerical_tests": "In tests on three to fourteen oxide cells each, other k-points, a higher cutoff or HSE06 moved the value at 300 K by under 2%. Twice the atoms moved Al₂O₃'s by 2%, and SiO₂'s by −1 ± 8%. VASP's force constants, with our own sum, agreed within 3% in two cells.", "cautions": ["Some of these results are doubtful; see the notes after them."], "at_300_k_w_per_m_k": 0.729, "its_standard_error_over_the_cells": 0.01, "by_cell_at_300_k_w_per_m_k": {"1": 0.769, "2": 0.743, "3": 0.728, "4": 0.697, "5": 0.695, "6": 0.744}, "thermal_diffusivity_at_300_k_mm2_per_s": 0.359, "by_temperature_w_per_m_k": {"100 K": 0.401, "150 K": 0.532, "200 K": 0.62, "250 K": 0.683, "300 K": 0.729, "400 K": 0.793, "500 K": 0.833, "600 K": 0.859}, "notes_on_the_results": {"cautions": ["In cell 6, some interpolated modes away from Γ are imaginary, and are left out."]}}, "minimum_thermal_conductivity": {"method": "Cahill and Pohl's formula, for comparison, with the speeds of sound from Voigt's averages of VASP's r²SCAN+rVV10 elastic constants. For those a learned potential proposed how the ions follow a strain.", "known_error": "For about 75 oxides and nitrides, the value at 300 K was a median 1.0 times the measured one, and 0.7 to 1.6 for eight in ten. Such cells' Young's moduli average about a fifth under the measured ones, so the speeds are probably a tenth low.", "longitudinal_and_transverse_speeds_km_per_s": [5.42, 2.92], "at_300_k_w_per_m_k": 0.98, "at_high_temperature_w_per_m_k": 1.1}, "thermodynamics": {"method": "Our harmonic sums over the same r²SCAN+rVV10 modes of our DFT code, at constant volume.", "known_error": "They weren't checked against measurements. They leave out anharmonicity, expansion, the glass transition and the configurational entropy.", "heat_capacity_j_per_g_k": {"100 K": 0.226, "150 K": 0.345, "200 K": 0.439, "250 K": 0.514, "300 K": 0.574, "400 K": 0.662, "500 K": 0.718, "600 K": 0.756}, "vibrational_entropy_at_300_k_j_per_k_and_mole_of_atoms": 16.7, "zero_point_energy_mev_per_atom": 88.5}, "vibrations": {"method": "Our sums over the same harmonic r²SCAN+rVV10 modes and Allen–Feldman diffusivities of our DFT code, with the cells pooled. A participation ratio is 1 where all atoms share a mode's energy equally.", "known_error": "They weren't checked against measurements. In four cells of various glasses, VASP's wavenumbers agreed within about 5 cm⁻¹ (root mean square). So small a cell describes the lowest band poorly, and overstates a localised mode's participation ratio.", "columns": ["per cent of the modes", "their mean diffusivity in mm²/s", "per cent of the conductivity at 300 K", "their mean participation ratio at Γ", "per cent of the infrared intensity at Γ, by the Born charges of every cell"], "by_wavenumber_per_cm": {"0 to 100": [6.9, 0.773, 22.1, 0.3, 0.7], "100 to 200": [15.9, 0.494, 31.7, 0.36, 3.5], "200 to 300": [14.7, 0.334, 18.4, 0.42, 6.6], "300 to 400": [12.6, 0.236, 10.0, 0.38, 7.5], "400 to 500": [12.2, 0.25, 8.8, 0.39, 12.2], "500 to 600": [8.4, 0.217, 4.6, 0.33, 6.9], "600 to 700": [4.2, 0.115, 1.0, 0.21, 3.6], "700 to 800": [3.6, 0.089, 0.5, 0.17, 2.9], "800 to 900": [4.0, 0.078, 0.4, 0.11, 10.2], "900 to 1000": [8.1, 0.158, 1.2, 0.17, 22.8], "1000 to 1100": [6.7, 0.236, 1.1, 0.18, 17.5], "1100 to 1200": [2.5, 0.237, 0.3, 0.08, 5.5], "1200 to 1300": [0.2, 0.044, 0.0, 0.02, 0.4]}}, "dielectric_response": {"method": "Perturbation theory in r²SCAN+rVV10 by our DFT code, on a shifted 2×2×2 mesh, with the ions' part from the harmonic modes at Γ. One soft mode can dominate that part in a cell, so these are medians over every cell.", "known_error": "These weren't themselves checked against measurements. In 356 oxide cells both constants were a median 2% above those of a method in VASP, whose static constant erred by about 25% against measured oxides. That one was 1.6 to 1.8 times too high for five of nine films with much La or Zr, and only 0.4 to 0.6 of the four highest measured constants, those of Nb₂O₅, SrTa₂O₆, LaLuO₃ and a bismuth borate.", "electronic_dielectric_constant": 2.87, "static_dielectric_constant": 9.53, "mean_born_charges_e": {"O": -1.89, "Si": 3.26, "Y": 3.63}}, "run_times": ["r²SCAN+rVV10 relaxation, perturbation theory with a field and Allen–Feldman sums in our DFT code, 6 runs (101 atoms): 434 to 523 s each on 16 vCPUs (AMD EPYC)."]}